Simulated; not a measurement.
{"formula": "Fr5OsO6", "space_group": "C2/m", "property": "Mössbauer parameters", "of": {"nucleus": "189Os"}, "method": {"name": "r²SCAN", "program": "dft", "known_error": "These runs use the DFT code's usual PAW data, as the ground state did."}, "notes": ["The parameters are for atoms at rest. Velocities are for the γ ray of 36.2 keV. The coupling is eQVzz, for the ground level's tabulated quadrupole moment Q of +860 mb (Stone, IAEA, INDC(NDS)-0833, 2021).", "The hyperfine field rests on the calculated magnetic order, leaves out its orbital and dipolar parts, which can be as large, and isn't given as a value. It has hardly been tested at this nucleus, and may be several times off.", "The isomer shift is against a source of ¹⁸⁹Ir, from the density at the nucleus by a straight line that is fitted to the measured shifts of 5 sites. So few sites, none of them in an alloy, make the known error itself unsure, and three of them are complex ions, which we calculated in salts of our own choice. We haven't compared this nucleus's calculated couplings with measured ones.", "Spin–orbit coupling is left out, which can move the gradients at and beside Os. In our tests it moved some heavy elements' by next to nothing, and Bi's in Bi₂Se₃ by over half.", "The gradients are those of the magnetic state, whose order, uneven filling of the orbitals or slight distortion can give a site a gradient or an asymmetry that the structure's symmetry forbids.", "The gradient at Os depends on how its open d shell is filled, which spin–orbit coupling, left out here, can change. In our tests on four salts of Fe with nearly degenerate d orbitals, the splittings were mostly 1.6 to 3 times too large.", "The remaining notes are on the crystal's structure and ground state.", "Nearly all the compounds of Fr from which the hull is built are copies of like elements' compounds, so a missing competing phase is likelier than usual.", "The magnetic orders were compared without spin–orbit coupling, which is strong on Os, and can change which is lowest.", "r²SCAN can choose the wrong magnetic order, or give one to a crystal that really has none."], "caution": "The crystal's structure or ground state is in some doubt; see the notes after the results.", "structure": {"cell": {"a": 7.086, "b": 12.4, "c": 6.827, "beta": 109.81}, "sites": [["Fr", "2a", 0, 0, 0], ["Fr", "4g", 0, 0.34, 0], ["Fr", "4h", 0, 0.1679, 0.5], ["Os", "2d", 0, 0.5, 0.5], ["O", "4i", 0.3376, 0, 0.6796], ["O", "8j", 0.1666, 0.3922, 0.6692]], "relaxed_in": "r²SCAN", "starting_structure": "a guess, made by putting other elements into another crystal's structure, with its cell estimated from like compounds, by learned potentials and a fit to DFT's volumes"}, "values": {"sites": {"Os": {"isomer_shift_mm_per_s": -1.58, "quadrupole_coupling_mm_per_s": 10.08, "Vzz_1e21_V_per_m2": 14.2, "asymmetry": 0.5, "Vzz_axis": "towards a neighbouring O", "contact_hyperfine_field_T": null}}}, "ground_state": {"method": "r²SCAN", "program": "dft", "energy_above_hull_meV_per_atom": 11, "magnetic_order": "ferromagnetic"}, "notes_on_the_results": {"notes": ["At Os the calculation gives a contact hyperfine field of −33.6 T, counted as positive along the crystal's net spin moment.", "By Löwdin's projections in the DFT code, Os's d orbitals hold 5.50 electrons, and dxy + dx²−y² − (dxz + dyz)/2 − dz² is +0.36, with z along the axis of Vzz. These counts move charge from anions to cations, so they compare only between sites with like neighbours, and to about 0.03 electron. A positive imbalance makes Vzz more positive, but uneven p orbitals, which aren't counted, often outweigh it.", "The remaining notes are on the crystal's structure and ground state.", "A distortion to a lower symmetry strains the crystal by up to 0.6% and shifts atoms by up to 0.02 Å, which is averaged out in the structure that is given.", "Without a U, the gap in r²SCAN of a compound with moments on an open d shell can be several times too narrow."]}, "run_times": {"this_property": ["r²SCAN single point with electric field gradients (24 atoms, 160 k-points, spin-polarised): 2.5 min on 16 vCPUs (Intel Xeon).", "r²SCAN single point (24 atoms, 160 k-points, spin-polarised): 9.3 min on 16 vCPUs (Intel Xeon).", "Together these used 3.1 vCPU-hours."]}}